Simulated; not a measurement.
{"material": "amorphous SiO₂/largely crystalline HfO₂ with an oxide layer of 75% Nb and 25% Ga", "family": "dipole layers between amorphous silica and largely crystalline hafnia", "design": {"dopant": "Ga", "codopant": "Nb", "share": 75}, "added_cations_1e14_per_cm2": {"Ga": 1.81, "Nb": 5.44}, "method": "Learned potentials made this structure. NEP89 quenched the two films, and PET-MAD relaxed them, and then, with every mass set to 25 u, melted the middle of the stack at 5000 K, held it at 3200 K for 4.5 ps, cooled it to 1400 K in 9 ps and then to 100 K, and relaxed it. r²SCAN at 500 eV (PAW, Γ point, dipole correction) then relaxed it for up to 12 steps, towards 0.12 eV/Å. Atoms tagged 0 stayed where the potentials put them, and those tagged 2 moved as one body. The undoped stacks' and crystalline oxides' values were calculated beforehand in the DFT code, with the same PAW files. A threshold shift is the vacuum step of a blank, which is the same stack with a layer of HfO₂, less this stack's.", "check_against_measurements": "This method missed its check: for six elements, differences between mean shifts were 0.32 V off, where 0.25 was allowed and predicting no change gives 0.44. That supports a large change's direction, and not its size. The other quantities are unchecked. No measured shift was compared for Ga. No measured shift was compared for Nb.", "limits": "There is no silicon channel, gate metal or fixed charge, and the layer was put at the interface by hand. The potentials have no explicit long-range electrostatics. PET-MAD's energies favour large dipoles more than r²SCAN's do, so it probably exaggerates differences between layers. The slab's free faces can set its gap. The melt's height is fixed by an assumed volume for each oxide, which the added thickness mostly repeats.", "note": "This is one small glass. Its step scatters from glass to glass by 0.6 to 1.2 V, depending on the layer, so only the mean of many is a prediction. A state's shares are as the DFT code divides it among the atoms, and another division would give other shares.", "zero_of_the_shifts": "The blank only adds HfO₂ to HfO₂, which should shift nothing, yet its vacuum step lies 0.26 ± 0.05 V from that of the stack with no layer, for an unknown cause. So the zero of these shifts is unsure by about that much, and those from the blank were mostly more negative than the measured ones. This layer's mean shift is negative from the blank and positive from the stack with no layer, so the calculation doesn't show which way it moves a threshold.", "threshold_shift_of_all_cells_V": {"mean": -0.053, "standard_error": 0.064, "cells": 125, "mean_from_the_stack_with_no_layer": 0.201}, "r2SCAN": {"vacuum_step_hafnia_less_silica_eV": -1.18, "slab_gap_eV": 3.399, "highest_filled_state_shares": {"O": 0.94, "Si": 0.0, "Hf": 0.04, "Nb": 0.01, "Ga": 0.01}, "lowest_empty_state_shares": {"O": 0.3, "Si": 0.01, "Hf": 0.02, "Nb": 0.67, "Ga": 0.01}, "threshold_shift_V": 0.23, "largest_force_left_eV_per_angstrom": 0.155, "dopants": {"Ga": {"effective_coordination_number": 3.35, "oxygen_bond_angstrom": 1.789, "share_of_its_oxygens_on_Si": 0.43, "share_of_its_oxygens_on_Hf": 0.14}, "Nb": {"effective_coordination_number": 5.13, "oxygen_bond_angstrom": 1.948, "share_of_its_oxygens_on_Si": 0.23, "share_of_its_oxygens_on_Hf": 0.54}}, "Si_O_Si_bridges": 44, "oxygens_on_one_Si": 8, "O_O_bonds": 0}, "structure_from_the_learned_potentials": {"cell_angstrom": [10.5, 10.5, 29.0], "elements": "O O O O Si O O Si O O O Si O O Si O O Si O O O O O O O O O O Si O Si O Si O O Si O Si O O O O Si O Si O O Si O O Si Si Si O O Si O O O O O Si Si O Si Si O Si Si Si O O O O O O O O O O Hf Hf Hf Hf Hf O Hf O O Hf Hf O O O O O O O O Hf O O O Hf Hf O Hf O O Hf Hf O Hf O O Hf O O O O O O Hf O O Hf Hf Hf O O Hf Hf Hf O Hf O O O O O O O O O O O O O O O O O Nb O Nb Ga O O O Nb O O Nb Nb Nb O O O O Ga", "tags": "01000010101100001000110010110110011101110110101010101000111111100011011021212121222121112212122222112212122111122221211112211211211122221111122111111111111111111111111111", "positions_angstrom": [[1.927, 1.31, 7.429], [6.808, 10.189, 11.608], [3.949, 4.829, 5.658], [0.362, 1.265, 5.308], [1.901, 1.433, 5.796], [4.692, 8.739, 5.174], [4.684, 8.484, 11.522], [2.369, 4.428, 5.788], [1.611, 1.603, 11.764], [0.579, 6.617, 7.232], [0.281, 6.531, 11.712], [6.209, 7.012, 13.747], [9.398, 4.539, 7.009], [5.057, 4.369, 7.859], [8.849, 8.543, 5.854], [2.846, 0.21, 5.282], [0.304, 9.142, 11.612], [0.757, 1.27, 8.546], [10.086, 7.746, 5.132], [2.122, 8.178, 5.653], [9.222, 0.816, 11.65], [8.642, 5.181, 11.22], [7.41, 8.107, 5.221], [7.438, 3.297, 8.234], [5.377, 3.388, 10.215], [5.612, 6.641, 6.468], [4.667, 7.752, 9.088], [2.406, 7.65, 10.584], [5.364, 5.053, 6.428], [0.408, 3.916, 11.635], [4.261, 4.181, 11.124], [6.166, 9.104, 7.292], [8.04, 3.655, 6.757], [2.812, 3.71, 10.617], [0.046, 5.182, 9.348], [9.021, 8.287, 9.038], [9.86, 1.13, 7.741], [10.041, 10.292, 10.703], [4.366, 0.571, 12.057], [0.791, 2.621, 9.423], [2.357, 2.89, 5.234], [8.907, 9.775, 9.646], [7.441, 6.196, 10.828], [6.804, 4.389, 5.947], [1.44, 2.915, 10.88], [1.598, 4.3, 7.244], [6.687, 6.489, 12.24], [5.981, 8.136, 5.984], [2.739, 1.524, 14.561], [1.528, 5.65, 5.033], [5.242, 10.007, 11.242], [9.491, 1.085, 6.154], [6.182, 4.062, 8.99], [8.904, 10.156, 5.702], [3.611, 9.394, 7.48], [0.962, 7.053, 5.715], [4.503, 3.64, 12.63], [0.036, 7.81, 9.422], [8.009, 7.476, 10.017], [0.782, 0.14, 9.687], [6.662, 5.461, 9.632], [7.77, 0.708, 12.424], [4.02, 7.377, 10.529], [8.875, 8.168, 7.428], [4.966, 9.235, 8.371], [0.256, 5.11, 7.747], [4.258, 5.82, 10.953], [10.2, 5.142, 10.92], [3.306, 9.262, 5.88], [0.844, 7.843, 10.808], [5.157, 10.26, 9.596], [8.444, 2.309, 5.934], [2.581, 6.599, 23.905], [3.441, 2.477, 17.866], [2.577, 1.35, 23.908], [4.408, 3.631, 15.379], [6.079, 9.039, 23.963], [8.137, 3.813, 16.998], [4.326, 1.389, 21.953], [2.66, 0.147, 20.039], [9.579, 5.228, 22.433], [4.329, 2.642, 23.537], [0.83, 7.891, 23.535], [9.572, 4.53, 18.404], [7.828, 7.892, 23.535], [4.365, 8.346, 18.243], [0.837, 6.952, 19.889], [0.764, 0.1, 18.326], [7.828, 1.392, 21.952], [0.829, 2.641, 23.536], [0.953, 1.447, 19.823], [2.58, 9.039, 23.967], [0.956, 5.574, 18.411], [0.83, 4.113, 22.147], [0.825, 1.39, 21.951], [2.579, 3.79, 23.965], [9.578, 6.596, 23.905], [7.826, 6.641, 21.95], [6.1, 5.334, 16.654], [3.856, 1.385, 16.187], [6.077, 6.598, 23.905], [9.579, 3.787, 23.958], [9.553, 0.591, 20.251], [2.581, 10.478, 22.438], [9.424, 9.67, 18.249], [6.079, 1.349, 23.908], [6.079, 5.228, 22.434], [9.093, 8.209, 13.692], [9.663, 5.583, 20.296], [7.874, 7.134, 19.934], [4.294, 1.524, 19.694], [7.828, 9.364, 22.147], [6.079, 10.478, 22.438], [9.58, 9.036, 23.958], [6.08, 3.79, 23.962], [7.638, 1.552, 19.843], [4.327, 6.639, 21.948], [6.228, 8.608, 13.828], [4.302, 5.25, 18.327], [6.435, 9.182, 16.442], [6.1, 5.485, 20.269], [4.329, 4.112, 22.148], [4.328, 7.89, 23.535], [7.887, 0.494, 18.207], [9.144, 9.255, 16.302], [7.829, 2.642, 23.536], [2.484, 9.36, 18.244], [6.466, 4.461, 18.525], [4.329, 9.362, 22.148], [2.616, 5.437, 20.327], [2.473, 4.11, 18.692], [4.328, 6.841, 19.798], [9.58, 10.477, 22.436], [0.833, 9.364, 22.149], [2.579, 5.227, 22.435], [7.828, 4.114, 22.146], [2.571, 7.961, 19.939], [8.247, 3.397, 19.458], [6.023, 0.266, 20.303], [9.758, 8.216, 19.834], [7.038, 3.971, 14.516], [9.579, 1.345, 23.908], [0.828, 6.638, 21.951], [0.528, 3.062, 18.694], [4.921, 6.192, 14.317], [6.986, 2.108, 12.581], [8.05, 0.191, 13.951], [7.767, 8.532, 18.492], [5.54, 1.38, 14.997], [9.312, 5.139, 14.052], [7.374, 6.798, 14.955], [3.184, 7.02, 16.297], [5.774, 2.838, 13.9], [1.025, 7.986, 17.753], [7.903, 9.061, 14.881], [10.097, 6.723, 13.63], [6.003, 8.005, 20.004], [2.921, 10.208, 16.576], [9.841, 5.661, 16.555], [4.333, 5.396, 16.007], [7.931, 5.884, 18.432], [5.85, 2.748, 19.427], [6.013, 9.371, 18.204], [8.221, 5.147, 15.58], [1.401, 6.463, 16.482], [2.631, 2.709, 20.197], [2.356, 4.74, 16.557], [1.02, 6.865, 14.717], [4.936, 0.479, 18.002], [2.918, 1.188, 12.879]]}, "structure_after_r2SCAN": {"cell_angstrom": [10.5, 10.5, 29.0], "elements": "O O O O Si O O Si O O O Si O O Si O O Si O O O O O O O O O O Si O Si O Si O O Si O Si O O O O Si O Si O O Si O O Si Si Si O O Si O O O O O Si Si O Si Si O Si Si Si O O O O O O O O O O Hf Hf Hf Hf Hf O Hf O O Hf Hf O O O O O O O O Hf O O O Hf Hf O Hf O O Hf Hf O Hf O O Hf O O O O O O Hf O O Hf Hf Hf O O Hf Hf Hf O Hf O O O O O O O O O O O O O O O O O Nb O Nb Ga O O O Nb O O Nb Nb Nb O O O O Ga", "tags": "01000010101100001000110010110110011101110110101010101000111111100011011021212121222121112212122222112212122111122221211112211211211122221111122111111111111111111111111111", "positions_angstrom": [[1.927, 1.31, 7.429], [6.963, 10.192, 11.55], [3.949, 4.829, 5.658], [0.362, 1.265, 5.308], [1.901, 1.433, 5.796], [4.692, 8.739, 5.174], [4.876, 8.452, 11.513], [2.369, 4.428, 5.788], [1.805, 1.591, 11.696], [0.579, 6.617, 7.232], [0.373, 6.522, 11.608], [6.55, 7.058, 13.672], [9.398, 4.539, 7.009], [5.057, 4.369, 7.859], [8.849, 8.543, 5.854], [2.846, 0.21, 5.282], [0.49, 9.109, 11.561], [0.757, 1.27, 8.546], [10.086, 7.746, 5.132], [2.122, 8.178, 5.653], [9.401, 0.809, 11.605], [8.717, 5.034, 11.143], [7.41, 8.107, 5.221], [7.438, 3.297, 8.234], [5.449, 3.377, 10.197], [5.612, 6.641, 6.468], [4.729, 7.741, 9.072], [2.56, 7.608, 10.601], [5.364, 5.053, 6.428], [0.531, 3.896, 11.639], [4.357, 4.176, 11.116], [6.166, 9.104, 7.292], [8.04, 3.655, 6.757], [2.899, 3.753, 10.593], [0.116, 5.176, 9.343], [9.186, 8.27, 9.004], [9.86, 1.13, 7.741], [10.186, 10.246, 10.687], [4.523, 0.521, 12.083], [0.83, 2.615, 9.428], [2.357, 2.89, 5.234], [9.026, 9.726, 9.662], [7.603, 6.14, 10.748], [6.804, 4.389, 5.947], [1.548, 2.912, 10.852], [1.598, 4.3, 7.244], [6.943, 6.564, 12.154], [5.981, 8.136, 5.984], [2.911, 1.798, 14.474], [1.528, 5.65, 5.033], [5.388, 9.988, 11.228], [9.491, 1.085, 6.154], [6.206, 4.079, 8.972], [8.904, 10.156, 5.702], [3.611, 9.394, 7.48], [0.962, 7.053, 5.715], [4.638, 3.574, 12.597], [0.236, 7.857, 9.323], [8.261, 7.361, 9.948], [0.883, 0.123, 9.644], [6.712, 5.484, 9.584], [7.936, 0.725, 12.339], [4.168, 7.356, 10.542], [8.875, 8.168, 7.428], [4.966, 9.235, 8.371], [0.256, 5.11, 7.747], [4.412, 5.81, 10.991], [10.286, 5.094, 10.917], [3.306, 9.262, 5.88], [0.998, 7.819, 10.73], [5.2, 10.252, 9.594], [8.444, 2.309, 5.934], [3.121, 6.818, 23.66], [3.768, 2.494, 17.688], [3.117, 1.569, 23.663], [4.844, 3.641, 15.3], [6.619, 9.258, 23.719], [8.621, 3.94, 16.892], [4.866, 1.608, 21.709], [3.162, 0.346, 19.921], [10.12, 5.447, 22.189], [4.869, 2.861, 23.293], [1.37, 8.11, 23.291], [10.066, 4.738, 18.217], [8.368, 8.111, 23.29], [4.862, 8.257, 17.958], [1.422, 7.165, 19.635], [1.369, 0.255, 18.104], [8.368, 1.611, 21.708], [1.369, 2.86, 23.292], [1.479, 1.608, 19.605], [3.12, 9.259, 23.722], [1.454, 5.747, 18.187], [1.371, 4.332, 21.903], [1.365, 1.61, 21.707], [3.12, 4.01, 23.72], [10.118, 6.815, 23.661], [8.366, 6.86, 21.706], [6.584, 5.373, 16.459], [4.126, 1.468, 15.953], [6.617, 6.817, 23.661], [10.119, 4.006, 23.714], [10.108, 0.766, 20.042], [3.122, 10.697, 22.194], [9.977, 9.948, 17.943], [6.619, 1.568, 23.663], [6.619, 5.447, 22.19], [9.37, 8.323, 13.531], [10.181, 5.838, 20.059], [8.511, 7.407, 19.708], [4.771, 1.704, 19.51], [8.369, 9.584, 21.903], [6.619, 10.697, 22.193], [10.12, 9.255, 23.714], [6.62, 4.009, 23.718], [8.219, 1.75, 19.532], [4.867, 6.858, 21.704], [6.497, 8.648, 13.823], [4.756, 5.32, 18.078], [6.929, 9.291, 16.446], [6.524, 5.583, 20.049], [4.869, 4.332, 21.904], [4.869, 8.109, 23.291], [8.766, 1.008, 17.824], [9.564, 9.233, 16.143], [8.37, 2.861, 23.292], [3.112, 9.56, 18.02], [6.992, 4.608, 18.332], [4.869, 9.582, 21.904], [3.121, 5.628, 20.077], [2.913, 4.239, 18.473], [4.816, 6.91, 19.567], [10.121, 10.697, 22.191], [1.373, 9.583, 21.904], [3.12, 5.446, 22.191], [8.369, 4.333, 21.902], [3.136, 8.174, 19.74], [8.712, 3.661, 19.333], [6.59, 0.437, 19.991], [10.363, 8.41, 19.487], [7.464, 3.93, 14.408], [10.12, 1.565, 23.664], [1.368, 6.858, 21.706], [0.992, 3.25, 18.534], [5.336, 6.123, 14.177], [7.183, 2.148, 12.414], [8.24, 0.263, 13.878], [8.268, 9.128, 18.66], [5.802, 1.374, 14.775], [9.664, 5.229, 13.865], [7.768, 6.863, 14.825], [3.648, 7.049, 15.964], [6.065, 2.902, 13.794], [1.678, 8.106, 17.492], [8.223, 9.116, 14.785], [10.393, 6.851, 13.534], [6.495, 8.093, 19.758], [3.337, 10.211, 16.213], [10.324, 5.729, 16.329], [4.74, 5.438, 15.904], [8.42, 6.174, 18.2], [6.364, 2.791, 18.933], [6.393, 9.43, 18.179], [8.587, 5.167, 15.403], [1.83, 6.589, 16.244], [3.157, 2.924, 20.021], [2.783, 4.816, 16.352], [1.392, 7.044, 14.499], [5.044, 0.346, 17.969], [3.131, 1.305, 12.827]]}, "run_times": ["melt and quench of 2 cells with the learned potential PET-MAD, 64 runs (170 atoms): 2,083 to 6,668 s each on 4 vCPUs (AMD EPYC, Intel Xeon).", "r²SCAN relaxation, 128 runs (170 atoms): 102 to 1,479 s each on 16 vCPUs (AMD EPYC, Intel Xeon).", "HSE06 single point, 4 runs (170 atoms): 487 to 857 s each on 16 vCPUs (AMD EPYC, Intel Xeon)."]}